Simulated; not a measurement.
{"formula": "La2PdSe3", "space_group": "Pnma", "property": "refractive index and optical absorption", "method": {"name": "r²SCAN+rVV10 by independent particles, moved to HSE06's gap, without excitons, local fields, phonons or spin–orbit coupling", "program": "dft", "known_error": "In our tests on 54 crystals with direct gaps over 1.2 eV, it missed the refractive index measured below the gap by 3% on average, while Abbe numbers were about a quarter too high, and absorption near the edge was often only half the measured."}, "notes": ["r²SCAN+rVV10 misplaces the f levels of La, so the transitions from or to them are unreliable.", "The onsets share the error of HSE06's gap. In our tests on nine compounds of Pd, Pt or Ir without moments, none an oxide, fluoride or chloride, HSE06 missed the measured gap by 0.3 eV on average, either way.", "Coordinates of k are in the reciprocal axes of the conventional cell."], "caution": "Some of these results are doubtful; see the notes after them.", "values": {"refractive_index_at_long_wavelengths": 3.28, "electronic_permittivity": 10.8, "refractive_index_at_589_nm": 3.86, "refractive_index_at_589_nm_by_polarisation": {"along a": 3.8, "along b": 3.82, "along c": 3.97}, "birefringence_at_long_wavelengths": 0.057, "birefringence_at_589_nm": 0.173, "abbe_number": null, "onset_of_direct_absorption_at_1_per_μm_eV": 1.03, "onset_above_band_gap_eV": 0.27, "onset_of_direct_absorption_at_10_per_μm_eV": 2.19, "direct_absorption_at_589_nm_per_μm": 9.8, "efficiency_of_an_ideal_solar_cell_0.5_μm_thick_by_direct_absorption_percent": 21.6}, "structure": {"cell": {"a": 8.524, "b": 4.219, "c": 16.533}, "sites": [["La", "4c", 0.0866, 0.25, 0.2176], ["La", "4c", 0.2684, 0.25, 0.9716], ["Pd", "4c", 0.123, 0.25, 0.633], ["Se", "4c", 0.0275, 0.25, 0.3994], ["Se", "4c", 0.1883, 0.25, 0.7852], ["Se", "4c", 0.3974, 0.25, 0.5732]], "relaxed_in": "r²SCAN+rVV10", "starting_structure": "a calculated one from the Alexandria database"}, "ground_state": {"method": "r²SCAN+rVV10", "program": "dft", "energy_above_hull_meV_per_atom": 46, "magnetic_order": "none"}, "notes_on_the_results": {"notes": ["Every transition is moved up by 0.29 eV, which makes the least direct gap 0.77 eV, as in HSE06. That is also its band gap.", "The transition across r²SCAN+rVV10's least direct gap, at a point near k = (0.13, 0, 0), is weak: its Kane energy 2|p|²/m is 0.02 eV, as a mean over polarisations (0.00 along a, 0.05 along b and 0.00 along c). The first transition at that point whose mean Kane energy is 1 eV or more lies 1.82 eV higher.", "The polarisations' onsets lie close together: their spread, from where one reaches 1 per μm to where all do, is 0.07 eV.", "Up to 8 eV, the mean ε₂, smoothed by 0.1 eV, has peaks of 2.2 at 1.2 eV, 12 at 2.7 eV and 8.6 at 5.8 eV.", "Light of 589 nm lies above the direct gap, so the index there is the real part of a complex one, which we haven't tested and which can change fast with the wavelength. The mean index rises by 0.4611 from 656 to 486 nm, for an Abbe number of 6.2, which doesn't count, since the crystal absorbs at or near those wavelengths.", "Sunlight (AM1.5G) offers 56.5 mA/cm² above the band gap of 0.77 eV, of which a film 500 nm thick on a mirror, with no reflection at its front, absorbs 48.4. With only the radiative loss of a perfect absorber with that gap, a film's efficiency would be 21.6%.", "The remaining notes are on the crystal's structure and ground state.", "In r²SCAN+rVV10, a gap as narrow as this crystal's is often half the real one, or less."]}, "run_times": {"this_property": ["HSE06 single point with band energies (24 atoms, 30 k-points, bands at 5 k-points): 74 s on 32 vCPUs (AMD EPYC).", "HSE06 single point (24 atoms, 30 k-points): 10 min on 32 vCPUs (AMD EPYC).", "r²SCAN+rVV10 single point with independent-particle optics (24 atoms, 56 k-points, 28-point k-mesh for the optics, 401 bands, k·p interpolation between the k-points): 89 s on 16 vCPUs (AMD EPYC).", "r²SCAN+rVV10 single point with independent-particle optics (24 atoms, 56 k-points, 1 k-point for the optics, 146 empty bands): 44 s on 16 vCPUs (AMD EPYC).", "Together these used 6.7 vCPU-hours."]}}